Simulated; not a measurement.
{"formula": "CuPdCl6", "space_group": "C2/m", "property": "refractive index and optical absorption", "method": {"name": "r²SCAN+rVV10 by independent particles, moved to HSE06's gap, without excitons, local fields, phonons or spin–orbit coupling", "program": "dft", "known_error": "We have no test on magnets, and in our tests on 54 other crystals with direct gaps over 1.2 eV, it missed the refractive index measured below the gap by 3% on average."}, "notes": ["The onsets share the error of HSE06's gap. In our tests on 44 magnetic insulators of 3d metals, HSE06 missed the measured gap, mostly an edge of absorption, by 0.7 eV on average, and was usually too wide.", "The remaining notes are on the crystal's structure and ground state.", "r²SCAN binds monovalent Cu in halides too weakly against divalent Cu and the metal, by 0.3 to 0.5 eV for each Cu atom in our tests against measurement. So it makes the real CuCl, CuBr and CuI unstable, and halides with less Cu too stable.", "Without a U, the gap in r²SCAN+rVV10 of a compound with moments on an open d shell can be several times too narrow.", "r²SCAN+rVV10 can choose the wrong magnetic order, or give one to a crystal that really has none."], "caution": "Some of these results are doubtful; see the notes after them.", "values": {"refractive_index_at_long_wavelengths": 2.72, "electronic_permittivity": 7.42, "refractive_index_at_589_nm": 3.73, "refractive_index_at_589_nm_by_polarisation": {"at 56° from a": 3.33, "at 8° from b": 3.93, "at 33° from c": 4.05}, "birefringence_at_long_wavelengths": 0.316, "birefringence_at_589_nm": 0.723, "abbe_number": null, "onset_of_direct_absorption_at_1_per_μm_eV": 1.88, "onset_above_band_gap_eV": 0.59, "onset_of_direct_absorption_at_10_per_μm_eV": 2.0, "direct_absorption_at_589_nm_per_μm": 20, "efficiency_of_an_ideal_solar_cell_0.5_μm_thick_by_direct_absorption_percent": 18.8}, "structure": {"cell": {"a": 6.062, "b": 10.073, "c": 6.059, "beta": 111.82}, "sites": [["Cu", "2a", 0, 0, 0], ["Pd", "2d", 0, 0.5, 0.5], ["Cl", "4i", 0.2676, 0, 0.7332], ["Cl", "8j", 0.2457, 0.156, 0.2461]], "relaxed_in": "r²SCAN+rVV10", "starting_structure": "a calculated one from the Alexandria database"}, "ground_state": {"method": "r²SCAN+rVV10", "program": "dft", "energy_above_hull_meV_per_atom": 17, "magnetic_order": "antiferromagnetic"}, "notes_on_the_results": {"notes": ["Every transition is moved up by 0.98 eV, which makes the least direct gap 1.29 eV, as in HSE06. That is also its band gap, to within 0.02 eV.", "The transition across r²SCAN+rVV10's least direct gap is forbidden or nearly so: its Kane energy 2|p|²/m is under 0.01 eV. The first transition at that point whose mean Kane energy is 1 eV or more lies 1.35 eV higher.", "Direct absorption that is under 1 per μm, but can still matter in a thick piece, begins at the least direct gap of 1.29 eV.", "Some polarisation reaches 1 per μm at 1.80 eV, and at 2.01 eV all of them do, a spread of 0.20 eV. The first polarisation lies at 54° from a and the last at 32° from c, 90° apart.", "Up to 8 eV, the mean ε₂, smoothed by 0.1 eV, has peaks of 16 at 2.7 eV, 7.0 at 4.1 eV and 3.3 at 5.9 eV.", "Light of 589 nm lies above the direct gap, so the index there is the real part of a complex one, which we haven't tested and which can change fast with the wavelength. The mean index rises by 0.5890 from 656 to 486 nm, for an Abbe number of 4.6, which doesn't count, since the crystal absorbs at or near those wavelengths.", "Sunlight (AM1.5G) offers 36.2 mA/cm² above the band gap of 1.28 eV, of which a film 500 nm thick on a mirror, with no reflection at its front, absorbs 21.0. With only the radiative loss of a perfect absorber with that gap, a film's efficiency would be 18.8%. That is as uncertain as the absorption near the edge.", "The shift exceeds the gap that it corrects, so the strength of the absorption near the edge is uncertain. Where that absorption is strong, the index is uncertain too, even at long wavelengths. In a magnet one shift for all transitions is crude, and those within an ion's own shell, which colour many such crystals, are missing. Local fields would lower the index and the absorption most for light polarised perpendicular to its layers. In our tests on four layered semiconductors, that index less the one within the layers was 0.2 to 0.6 too high, so a large birefringence may be half the real one, and a small one many times too small or of the wrong sign."]}, "run_times": {"this_property": ["HSE06 single point with band energies (16 atoms, 24 k-points, bands at 8 k-points, spin-polarised): 99 s on 16 vCPUs (Intel Xeon).", "r²SCAN+rVV10 single point with independent-particle optics (16 atoms, 108 k-points, 154 bands, k·p interpolation between the k-points, spin-polarised): 81 s on 16 vCPUs (Intel Xeon).", "r²SCAN+rVV10 single point with independent-particle optics (16 atoms, 108 k-points, 1 k-point for the optics, 30 empty bands, spin-polarised): 40 s on 16 vCPUs (Intel Xeon).", "Together these used 59 vCPU-minutes."]}}